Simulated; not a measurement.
{"formula": "Ba2UO2(PO4)2", "space_group": "P-1", "property": "surface energy and band edges", "of": {"face": "(0 0 1)", "termination": "OP, with O at 0.56 Å beneath it as cut"}, "method": {"name": "r²SCAN on a slab", "program": "dft"}, "notes": ["The cut breaks 7.3 Ba–O (2.81 to 2.99 Å) and 3.6 P–O (1.56 Å) bonds per nm², for the two new faces together.", "The slab is bare and stoichiometric. A learned potential (PET-OMat) chose its cut and starting positions, from which r²SCAN relaxed it.", "The values leave out spin–orbit coupling.", "The remaining notes are on the crystal's structure and ground state.", "Where empty 5f levels set the gap, that in r²SCAN can be far narrower than a hybrid functional's, and we haven't tested it against measurement.", "With spin–orbit coupling a gap in r²SCAN is usually too narrow, so it needn't be nearer the real one than the gap without."], "caution": "Some of these results are doubtful; see the notes after them.", "values": {"surface_energy_J_per_m2": null, "ionisation_energy_eV": null, "electron_affinity_eV": null}, "structure": {"cell": {"a": 6.755, "b": 8.674, "c": 9.163, "alpha": 105.51, "beta": 94.42, "gamma": 110.27}, "sites": [["Ba", "2i", 0.15, 0.0455, 0.2609], ["Ba", "2i", 0.1844, 0.5803, 0.8066], ["U", "2i", 0.4974, 0.7462, 0.2876], ["P", "2i", 0.2089, 0.821, 0.5298], ["P", "2i", 0.2258, 0.3086, 0.0364], ["O", "2i", 0.0019, 0.8086, 0.9617], ["O", "2i", 0.0572, 0.7212, 0.6154], ["O", "2i", 0.1426, 0.7391, 0.3517], ["O", "2i", 0.2071, 0.008, 0.5735], ["O", "2i", 0.2471, 0.5017, 0.1016], ["O", "2i", 0.2546, 0.2855, 0.8656], ["O", "2i", 0.3934, 0.2733, 0.1268], ["O", "2i", 0.4421, 0.834, 0.5619], ["O", "2i", 0.4133, 0.388, 0.6269], ["O", "2i", 0.4298, 0.8676, 0.1735]], "relaxed_in": "r²SCAN", "starting_structure": "a measured one from the Crystallography Open Database", "slab": {"atoms": 60, "thickness_A": 17.3, "surface_cell": {"a": 6.76, "b": 8.67, "gamma": 110.3}}}, "ground_state": {"method": "r²SCAN", "program": "dft", "energy_above_hull_meV_per_atom": 0, "magnetic_order": "none"}, "notes_on_the_results": {"notes": ["More than 3.5 Å below the face, neighbouring atoms move 0.6 Å against each other as the slab relaxes, so it may no longer be a piece of this crystal. So its figures are unreliable, and none is given as a value."], "on_the_method": {"known_error": "None applies, since it gives no value."}}, "run_times": {"this_property": ["The learned potential PET-OMat, first guess at the structure, which DFT may not use (30 atoms): 19 s on 4 vCPUs (AMD EPYC).", "The learned potential PET-OMat, screening and relaxations of candidate slabs, 3 runs (at most 128 atoms): from 4.7 min (1 face) to 22 min (15 faces) on 16 vCPUs (AMD EPYC), summing to 34 min.", "r²SCAN relaxation in a fixed cell, 7 runs (cell with vacuum): from 43 s (60 atoms, 6 k-points, 10 steps) to 3.0 min (180 atoms, 4 k-points, 7 steps) on 16 vCPUs (AMD EPYC), summing to 9.6 min.", "r²SCAN single point, 13 runs: from 9 s (30 atoms, 24 k-points) to 2.1 min (180 atoms, 4 k-points, cell with vacuum) on 16 vCPUs (AMD EPYC), summing to 7.7 min.", "r²SCAN single point with band energies, 4 runs: from 12 s (30 atoms, 36 k-points, bands at 1 k-point) to 4.2 min (180 atoms, 4 k-points, bands at 14 k-points, cell with vacuum) on 16 vCPUs (AMD EPYC), summing to 6.9 min.", "r²SCAN single point with band energies (30 atoms, 18 k-points, bands at 1 k-point): 24 s on 4 vCPUs (AMD EPYC).", "HSE06 single point with band energies (30 atoms, 36 k-points, bands at 1 k-point): 4.7 min on 32 vCPUs (AMD EPYC).", "HSE06 single point, 2 runs (60 atoms, 4 k-points, cell with vacuum): 29 to 53 min each on 16 vCPUs (AMD EPYC).", "HSE06 single point (120 atoms, 2 k-points, cell with vacuum): 63 min on 32 vCPUs (Intel Xeon).", "Together these used 74 vCPU-hours.", "These runs were for 4 cuts of its faces together."]}}